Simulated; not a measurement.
{"formula": "TlBiS2", "space_group": "R-3m", "property": "point defect", "of": {"defect": "Bi on Tl's site"}, "method": {"name": "r²SCAN+rVV10 supercell at one k-point, searched from several starting structures in PBEsol, corrected for its size, and set against HSE06's band edges", "program": "VASP 6.6.1, with our DFT code for the band edges and the permittivity, and pydefect 0.10.1 for the correction"}, "notes": ["Charges from +2 to −2 were calculated, in a supercell of 48 atoms whose images lie 11.3 Å apart. There, at one mean-value k-point, away from Γ, VASP relaxed 20 defect structures with PBEsol, and then, with r²SCAN+rVV10, the best at each charge that the defect held. A relaxation stops, often at its first step in the second functional, once it is predicted to gain under 4 meV more in the first or 8 meV in the second, and that gain is counted. One that runs out of steps may have up to 50 meV left. The size correction (after Kumagai and Oba) uses a static permittivity of 63 to 101 by axis.", "Only the nearest neighbours are listed, so longer bonds may be left out.", "The remaining notes are on the crystal's structure and ground state.", "The ground state's two gaps alone don't show whether spin–orbit coupling has inverted the bands.", "Without spin–orbit coupling, the gap in r²SCAN+rVV10 of a compound of Pb, Bi or Po can be far wider than the real one, as it is in PbTe and Bi₂Te₃.", "With spin–orbit coupling a gap in r²SCAN+rVV10 is usually too narrow, unless the bands are inverted, so it needn't be nearer the real one than the gap without."], "caution": "Some of these results are doubtful; see the notes after them.", "values": {"host_band_gap_eV": 0.83, "stable_charges": [2, 1, 0], "transition_levels": [{"charges": "+2/+1", "above_valence_band_eV": 0.83, "below_conduction_band_eV": 0.0, "kind": "shallow donor"}, {"charges": "+1/0", "above_valence_band_eV": 0.83, "below_conduction_band_eV": 0.0, "kind": "shallow donor"}], "formation_energy_with_fermi_level_at_valence_band_top_eV": {"+2": -0.58, "+1": 0.25, "0": 1.08}, "formation_energy_with_fermi_level_in_mid_gap_eV": 0.25, "growth_for_these_energies": {"favours_the_defect": "most", "chemical_potentials_from_elements_at_0_K_eV": {"Bi": 0.0, "Tl": -0.49}, "in_equilibrium_with": ["elemental Bi", "solid Bi₂S₃ from the Materials Project"]}, "opposite_growth": {"chemical_potentials_from_elements_at_0_K_eV": {"Bi": -1.32, "Tl": -0.69}, "in_equilibrium_with": ["elemental S", "solid Tl₄Bi₂S₅ from the Materials Project"], "adds_to_formation_energy_eV": 1.12}}, "structure": {"cell": {"a": 4.095, "c": 22.098}, "sites": [["Tl", "3a", 0, 0, 0], ["Bi", "3b", 0, 0, 0.5], ["S", "6c", 0, 0, 0.2376]], "relaxed_in": "r²SCAN+rVV10", "starting_structure": "a measured one from the Crystallography Open Database"}, "ground_state": {"method": "r²SCAN+rVV10", "program": "our DFT code", "energy_above_hull_meV_per_atom": 0, "magnetic_order": "none"}, "notes_on_the_results": {"notes": ["Aligned by the mean electrostatic potential, HSE06's valence-band top lies 0.15 eV below r²SCAN+rVV10's, and its conduction-band bottom 0.07 eV above r²SCAN+rVV10's, whose gap is 0.61 eV with the supercell's settings. These values leave out spin–orbit coupling, which narrows the ground state's gap by 0.52 eV. Unless it is said below, a deep level stays put while those edges move, so its depth changes by that edge's shift.", "The level (+2/+1) is shallow: no deeper state of its electron was found by a search that began in PBEsol, and a hydrogen-like model with a calculated band mass of 0.2 free-electron masses binds it by under 0.01 eV. The level (+1/0) is shallow: no deeper state of its electron was found by a search that began in PBEsol, and a hydrogen-like model with a calculated band mass of 0.2 free-electron masses binds it by under 0.01 eV.", "At a charge of +2, it has 6 S at 2.86 to 2.96 Å, where Tl had 6 S at 3.17 Å.", "With the Fermi level at the valence-band top, the formation energy is 2.61 eV at a charge of −1 and 3.78 eV at −2. By these runs those charges are never stable, and in a larger cell the defect may not keep them.", "With the Fermi level less than 0.29 eV above the valence-band top its energy is below zero, so it would form until it had pushed the Fermi level back."], "on_the_method": {"known_error": "This sort of defect wasn't checked systematically, but donors' levels deeper than 0.1 eV were 0.4 eV from measured ones on average, and anion vacancies' 0.6 eV; formation energies were 0.5 eV off for Schottky and Frenkel pairs, nearly all in halides, and a like calculation of neutral oxygen vacancies was 0.8 eV off."}}, "run_times": {"this_property": ["Our DFT code, r²SCAN single point, 2 runs (4 atoms): 3 s (100 k-points) and 3 s (392 k-points) on 4 vCPUs (AMD EPYC).", "Our DFT code, r²SCAN single point with band energies, 2 runs (4 atoms, 256 k-points): 3 s (bands at 14 k-points) and 5 s (bands at 150 k-points) on 4 vCPUs (AMD EPYC).", "Our DFT code, HSE06 single point with band energies (4 atoms, 196 k-points, bands at 1 k-point): 44 s on 16 vCPUs (Intel Xeon).", "Our DFT code, r²SCAN single point with band energies (4 atoms, 196 k-points, bands at 4 k-points): 7 s on 4 vCPUs (Intel Xeon).", "Our DFT code, r²SCAN DFPT Γ-point phonons, permittivity and Born charges with their ground state (4 atoms, 392 k-points, further k-points of its own for the field's response): 30 s on 16 vCPUs (Intel Xeon).", "Our DFT code, r²SCAN DFPT Γ-point phonons with their ground state (4 atoms, 1,728 k-points): 38 s on 16 vCPUs (Intel Xeon).", "pydefect, finite-size charge corrections, 17 runs: 2 to 4 s each on 4 vCPUs, summing to 47 s.", "Its runs, timed or not, include those on the perfect crystal, and any on an element, but not those behind its hull of competing phases."]}}